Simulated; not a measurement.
{"formula": "CaAg3O(PO4)3", "space_group": "P2_1/m", "property": "orbital make-up of the electronic states", "method": {"name": "r²SCAN, with Löwdin's projections of the states", "program": "our DFT code", "known_error": "In our tests on 61 crystals, our DFT code and VASP agreed within 0.05 eV on a centre and 1 point on a share nine times in ten, but another choice of orbitals often changes a share by 10 to 60% of itself, and typically moves a centre by 0.1 eV, or by 0.3 for an early metal's d and 0.7 for a metal's p."}, "notes": ["Our DFT code projects the states on free atoms' orbitals, made orthogonal by Löwdin's method, and our own script averages over energy, so counts and shares are approximate.", "A shell's centre is the mean energy of the middle 80% of its filled states, over all its element's atoms, and its marks are the means around their 10% and 90% points. Its count includes its share of the bonds, so a formally empty shell has one too.", "What a shell has below the lowest energy that is counted, as in the 2s bands of N, O and F, is left out, so its count can be short.", "Energies are from the Fermi level, and states are counted down to −12 eV. A shell may have gaps between its marks, so its centre is a mean and needn't be a level. Weight in a distant band can pull a mark far out, and the centre too.", "Densities of states are of both spins, and are converged to about 5%, except beside narrow peaks and in dips. Those at the Fermi level are averaged over about 0.1 eV, so beside a steep edge they take in its tail.", "The rest of the states lies in shells that aren't named, such as most elements' outer s, or in no orbital, as between the atoms. Most metals' empty p shells aren't projected on, so their neighbours' counts and shares take in part of that weight.", "The empty d shell of Ca is projected on for the shares, and not for the counts.", "The d shell of Ca is wide enough to take in part of the neighbours' states, so its weight at the Fermi level can be too high.", "The remaining notes are on the crystal's structure and ground state.", "Without a U, r²SCAN can turn an insulating oxide or halide with moments into a metal.", "r²SCAN can give a metal moments that are too large, or that the real one lacks, and can choose the wrong order."], "structure": {"cell": {"a": 7.55, "b": 6.477, "c": 10.642, "beta": 100.67}, "sites": [["Ag", "2a", 0, 0, 0], ["Ag", "2e", 0.2629, 0.25, 0.5921], ["Ag", "2e", 0.7233, 0.25, 0.7489], ["Ca", "2e", 0.7029, 0.25, 0.188], ["P", "2e", 0.2053, 0.25, 0.2761], ["P", "2e", 0.3236, 0.25, 0.9072], ["P", "2e", 0.762, 0.25, 0.4895], ["O", "2e", 0.0228, 0.25, 0.1877], ["O", "2e", 0.1475, 0.25, 0.4086], ["O", "2e", 0.3961, 0.25, 0.7792], ["O", "2e", 0.477, 0.25, 0.0173], ["O", "2e", 0.6, 0.25, 0.5629], ["O", "2e", 0.8561, 0.25, 0.9306], ["O", "2e", 0.928, 0.25, 0.5925], ["O", "4f", 0.2014, 0.0561, 0.9002], ["O", "4f", 0.2598, 0.5689, 0.6086], ["O", "4f", 0.3242, 0.0659, 0.2514]], "relaxed_in": "r²SCAN", "starting_structure": "a calculated one from the Materials Project"}, "values": {"filled_shells": {"Ag 4d": {"electrons_per_atom": 9.1, "centre_eV": -3.91, "lower_mark_eV": -6.5, "upper_mark_eV": -1.5}, "P 3p": {"electrons_per_atom": 1.0, "centre_eV": -5.26, "lower_mark_eV": -7.0, "upper_mark_eV": -2.6}, "O 2p": {"electrons_per_atom": 5.0, "centre_eV": -3.29, "lower_mark_eV": -6.9, "upper_mark_eV": -0.8}}, "states_at_the_fermi_level_per_eV_per_atom": 0.15, "mean_states_per_eV_per_atom_in_ranges_from_the_fermi_level": {"−1.5 to 0 eV": 0.59, "−0.3 to 0 eV": 0.18, "0 to 0.3 eV": 0.14, "0 to 1.5 eV": 0.2}, "shares_at_the_fermi_level_percent": {"O 2p": 64, "Ag 4d": 30, "P 3p": 1, "the rest": 4}, "states_at_the_fermi_level_per_eV_per_atom_of_its_element": {"Ag 4d": 0.3, "Ca 3d": 0.009, "P 3p": 0.007, "O 2p": 0.15}}, "ground_state": {"method": "r²SCAN", "program": "our DFT code", "energy_above_hull_meV_per_atom": 102, "magnetic_order": "ferromagnetic", "kind_of_order_is_decided_in_this_method": false}, "notes_on_the_results": {"notes": ["Within 1.5 eV of the Fermi level the density of states, per eV and atom and averaged over about 0.1 eV, is highest (0.87) at −0.90 eV. Within 1.5 eV of the Fermi level it is lowest (0.031) at the upper end of that range."]}, "run_times": {"this_property": ["Our DFT code, r²SCAN single point with density of states, 2 runs (40 atoms, 120 k-points, 630-point k-mesh for the density of states, spin-polarised): 16 min each on 16 vCPUs (AMD EPYC).", "Of these, the runs added for the analysis of the shells (methods run: r²SCAN) used 4.2 vCPU-hours.", "Of these, the runs added for the analysis of the Fermi level (methods run: r²SCAN) used 4.2 vCPU-hours.", "A calculation may also rest on runs that weren't added for it."]}}